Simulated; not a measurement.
{"film": "HfN", "face": "HfN(100)", "precursor": "HfBr4", "co_reactants": ["NH3"], "about": "A calculated cycle of thermal atomic layer deposition (ALD), in growth on one face of the film itself, so it says nothing of nucleation on another material. Its values are calculated, and use a measurement only where they say so. The precursor and the process may never have been tried, and volatility wasn't calculated. * marks an adsorbed species, (g) a gas and (s) a solid. Formulas show which atoms are joined, and no multiple bonds.", "caveat": "In rev-vdW-DF2's tests of this slab with Cl, CO and an adatom, a finer k-mesh than the energies' moved an energy of adsorption by up to 0.02 eV (1.1%), a wider cell (where the site was the same) by 0.01 eV (0.6%), and more held layers by 0.07 eV (3.0%), where the percentages are of those energies' mean size. Its low work function can bring the program's warning of density in the vacuum, but 7.5 Å more vacuum moved the energies of NH₃, NH₂ and Br by at most 0.001 eV (0.1% of their binding). Vibrations are taken on a rigid slab, so by the reduced mass the stretch of a bond to one of its N, other than H's, can be a quarter or more too low.", "series": ["Thermal ALD on HfN(100) with NH3, in which the metal's precursor changes", "Thermal ALD on HfN(100) from HfBr4, in which the co-reactant changes", "Thermal ALD from HfBr4 and NH3, in which the film or its face changes"], "conditions": "HfBr4 at 10 Pa for 2 s, then NH3 at 100 Pa for 10 s, each followed by 5 s in vacuum.", "method": {"slab": "The slab was cut from the crystal at rev-vdW-DF2's lattice (a = 4.529 Å), and is 6.9 Å thick, with its lowest 50% of atoms held and Hf and N outermost. In rev-vdW-DF2 it had the lowest surface energy of 6 endings with the film's own formula, of 6 low-index faces that aren't polar, each in its smallest cell.", "dft": "Plane-wave PAW DFT in our DFT code. Each adsorbed fragment and each step was calculated alone on a slab about 11 to 14 Å wide. Learned potentials proposed poses and paths, and rev-vdW-DF2 gave the structures and the adsorbates' harmonic vibrations. r²SCAN+rVV10, optB88-vdW and RPBE are single points on those. optB88-vdW is close kin to rev-vdW-DF2, so their agreement shows little. RPBE has no dispersion, and can leave a molecule unbound on those structures, which acts as a false barrier to its landing, so its kinetics means little for bulky precursors.", "network": "The steps were listed by rule: the loss of each ligand, the scissions of small fragments, chosen transfers of H and of ligands, and the ways to volatile products. A step outside that list may be faster. A metal complex or silane that any of our cycles doses is taken only in the pose in which it lands, even where a step makes it on the face. Some have a form that is lower by 0.2 to about 2 eV, so such a step can be far too slow. On a nitride the metal can also take one NH3, or a fragment of it, which may have fewer H as ligands leave. It keeps that while its other ligands leave in one assumed order. The metal and its N then join a nitride as at a kink, bare or with one adsorbed O, or in the further run with one halogen, and nitrides can grow in every run. No N bridges two adsorbed metal atoms, and the slab's own N can be bonded to, but leaves only by way of the solid. An amine or a hydrazine gives the metal N only by breaking on the face. For crowding, species with only N, H and the metal count as a co-reactant's, whichever reactant brought their N.", "rates": "Harmonic transition-state theory, on the adsorbates' own modes less a saddle's lowest, with those under 50 cm⁻¹ raised to that, and ideal gases with their full entropy. There's no tunnelling, and equivalent paths count once. Diffusion and a molecule's landing in its adsorbed state are assumed to have no barrier. An atom joins or leaves a solid, with no barrier, as a bare adatom. On a flat face a lone one usually lies well above the solid, so the last ligand may leave more easily at a real step or island. A metal atom can also do so with one of the face's O, as at a kink, and in a further run with one halogen. Either can give etching, which may or may not be real. Where DFT's layers of a compound film's own elements, or of Al or Zn, gather into islands, atoms also pass straight between those and the solids, which can speed etching as well as growth, though a step's values are a lone adatom's. Other atoms first have to leave theirs.", "simulation": "Our own mean-field rate equations, with 15 sites a nm² and nothing fitted to measurements, ran from the clean face for up to 100 cycles. Residues can go on building up for thousands, so even a growth that isn't marked as still changing may later fall, or stop. By-products never return, one with a metal, Si or B but no C or H leaves no faster than its vapour pressure in that functional allows (where it isn't also a reactant, and the calculated solids and 100 Pa of O2 can make it up; RPBE's is often many powers of ten above the others', and can give false etching), and the face keeps its structure. In a cycle, residues stay on top and block the face, and a solid that their chemical potentials favour is only noted. The precursor was also run by itself, on the steps that all its cycles on this face share, and once more with its metal's carbides, nitrides, oxides and phosphides free to grow and one atomic layer of the film within reach. Any carbon of its own can also become graphite, with no barrier, in a third such run, and in no other. In those three its own O, and its N except on a nitride, are crowded as its other fragments are. No other solid has a surface of its own, so the model can miss the growth of an oxide that ends a real window. The cycles ended sooner only where they repeated exactly, or were very slow to integrate. Any others are marked as still changing if their deposit varied by over 5% plus 0.005 atoms a nm² in the last 30, unless they swing. A swing's mean can depend on the time steps. The metal and each calculated compound of the film's two elements can grow, with no barrier to nucleation or to mixing, though a bare metal atom reaches a compound only through its pure solid, and one atomic layer of the earlier film can react in each cycle, or in the whole of a reactant's run by itself. Many windows rest on that depth. Bare foreign adatoms that are under 1e-20 a site name no solid, unless the face also holds islands of them, or bare carbon chains.", "crowding": "A fragment's binding weakens as in DFT's layers of it, or of one with the same two or more atoms other than H, and steeply beyond the densest, which a small cell can make too sharp for a large ligand. Any other, and NH3, is raised by the layer's spreading pressure times its van der Waals footprint, and if it's volatile by at most its binding. Any attraction in DFT's layers is left out, unless single atoms gather into islands. A gas with a calculated vapour pressure counts as volatile above 1e-4 Pa, a sharp switch that can itself start or stop the growth. Only this cycle's own layers lend their curves, so another cycle on this face may crowd the same fragment differently. A molecule that may lie on top of the layer takes almost no room, so one that evaporates slowly can pile up past a layer. A metal complex's saddle is raised as its reactants are, and any other by the mean of its two sides. There are no hydrogen bonds between unlike species, so NH3 and H2O are hindered too much. In 5678 of our rev-vdW-DF2 calculations of a fragment or a saddle in a layer of another, made after this rule was chosen, the mean rise was 0.52 eV, and 0.80 eV by this rule, whose mean error was 0.50 eV (77% of the rises' mean size). 40% of those layers were of O, CO, Cl or F, and 75% on pure metals. A full layer can jam, since a step's products need their whole size in it, which can give a false lack of growth. Growth can be very sensitive to those sizes: making one residue 7% smaller cut one cycle's a hundredfold, and giving fragments that differ only in H their own sizes, in place of one, moved some onsets by over 200 K, in several functionals alike. The model also assumes that H crowds only H, that bare metal atoms crowd only each other, that a co-reactant's own O, N, halogen, Si, B, Al or Zn species crowd only each other (but for O beside a halide or oxide precursor), and that all the rest crowd each other. In DFT's layers those groups do crowd each other. The assumption stands in for a real layer's defects and for reactions on top of it, so the groups' amounts can add up to more than a real face holds. One further run has a single group."}, "checks_against_measurements": ["This model missed our pass mark against published processes (70% of each outcome right, and temperatures within 50 K, better than guessing their median and 75% in order). So did an earlier version, whose cases guided its changes. It ran at its own doses, on flat faces, and is fitted to no case, but wasn't built blind to any. Growth counted, self-limited or not, at any temperature that the paper tried, unless one foreign solid stayed favoured. The figures are rev-vdW-DF2's. Its new cases are too few for a pass. Of 6 processes that grew the metal, it grew it in 3, but all of those are just old cases with one more dose. In 6 that grew an oxide or a nitride, it grew no metal, but nothing else either. For 7 precursors, its temperatures of decomposition were a mean 219 K from the published ones (42% of the absolute temperature; +162 K with its sign), or 120 K (23%; +40 K) if their carbon can become graphite, against 85 K for guessing their median. Many of the published ones are only upper bounds, and one is disputed. On the old cases, which are no test of the changes, it grew the metal in 19 of the 24 that did (RPBE in 4, and rev-vdW-DF2 in 2 if every adsorbate crowds every other), and wrongly in 3 of the 11 that didn't. It was off by 78 K (16%; +58 K) in 18 lowest reported temperatures of growth, against 47 K for guessing, and by 267 K (50%; +255 K) in 8 of decomposition, or 126 K (24%; +37 K) with graphite, against 86 K. Temperatures outside 50 to 650 °C count as those ends, and without graphite 9 of the 15 precursors didn't decompose below 650 °C. Most of the processes that grew the metal burn the ligands of Ru, Rh or Ir, and none confirms the model's growth from a chloride, or of a silicide or an aluminide.", "The model also missed our pass mark on published processes for Co, Cu, Ni, Pt, W and four nitrides, with no silicide or aluminide among them. They were listed beforehand, but the model was then changed after runs on closely related cycles, and a few weren't calculated. In rev-vdW-DF2 it grew the metal in 13 of 15 that did (7 if every adsorbate crowds every other, and 4 in RPBE), though two of those were only a Cu precursor's own decomposition. The count stayed at 13 until more of nitrogen's steps were added, which made it 14, but that came after these results had been seen, so the gain is no test. It grew the metal in just 2 of 12 more that had been set aside as poorer tests. It grew a conducting nitride in 2 of 10 that did, and only from 450 °C. Of 28 that gave an oxide, another nitride or nothing, it wrongly grew the conductor in 11 (4 with that crowding), and nothing in 14. With O₂ or O₃ as the only co-reactant, all 12 processes of Co, Cu, Ni and W really gave oxides, but it gave the metal in 7. It was off by a mean 122 K (23% of the absolute temperature; +89 K with its sign) in 11 lowest reported temperatures of growth, most of all on the nitrides, against 79 K for guessing their median. In 11 temperatures of decomposition, many only bounds and none on Cu or Ni, it was off by 264 K (51%; +264 K), or 135 K (26%; +84 K) with graphite, against 66 K. Those figures count as 650 °C the 2 that didn't grow below that, and the 7 that didn't decompose (1 with graphite).", "Against the tabulated enthalpies of 26 whole reactions of 12 precursors (halides, carbonyls and RuO₄), for each molecule of precursor, the mean absolute error was 1.57 eV (47% of the mean size) in rev-vdW-DF2, 1.59 (47%) in r²SCAN+rVV10, 1.94 (57%) in optB88-vdW and 1.76 (52%) in RPBE. Every one was too far uphill in every method, so the methods' spread doesn't show this error. VASP repeated three of them in all but RPBE, and was a further 0.05 to 0.36 eV uphill (2% to 13% of the error). In rev-vdW-DF2, 93 differences between them of over 0.3 eV (5.1 on average) were 15% off, and 95% had the right sign. So rev-vdW-DF2 missed our pass mark (0.5 eV and 15%). For 3 that burn two precursors' ligands, the mean absolute error was 5.53 eV (8.9% of the mean size) in rev-vdW-DF2, 4.46 (7.1%) in r²SCAN+rVV10, 5.67 (9.1%) in optB88-vdW and 4.88 (7.8%) in RPBE. So rev-vdW-DF2 missed our pass mark (the same).", "Against 15 barriers of small molecules on Ru, Rh, Ir and NiAl, derived from measurements (three are those of functionals that match molecular beams, one of them RPBE), the mean absolute error was 0.41 eV (46% of the mean size) in rev-vdW-DF2, 0.50 (55%) in r²SCAN+rVV10, 0.35 (39%) in optB88-vdW and 0.16 (18%) in RPBE. On average rev-vdW-DF2 put the 7 from the gas 0.56 eV (77%) too low, the 5 splittings on the surface 0.29 eV (31%) too low and the 3 recombinations 0.28 eV (22%) too high. In rev-vdW-DF2, 29 differences between them of over 0.2 eV (0.87 on average) were 58% off, and 86% had the right sign. So rev-vdW-DF2 missed our pass mark (0.2 eV and 25%, with differences under 50% off and 85% right in sign). RPBE met it. Trends between faces are barely tested. No measured case had a halogen, a precursor or a large ligand, or was on Mo or a silicide.", "Against 9 binding energies of H, O and small molecules on Ru, Rh and Ir, derived from measurements, the mean absolute error was 0.33 eV (29% of the mean size) in rev-vdW-DF2, 0.49 (43%) in r²SCAN+rVV10, 0.33 (29%) in optB88-vdW and 0.29 (25%) in RPBE. In rev-vdW-DF2, all of them were too strong. RPBE's error is mostly that of NH₃ and two alkanes, which it binds too weakly or not at all. In rev-vdW-DF2, 7 differences between them of over 0.2 eV (0.61 on average) were 25% off, and 100% had the right sign. So rev-vdW-DF2 missed our pass mark (0.2 eV and 25%, with differences under 50% off and 85% right in sign). Trends between faces are barely tested. No measured case had a halogen, a precursor or a large ligand, or was on Mo or a compound."], "this_network": {"fragments": 51, "steps": {"with a saddle": 82, "with no saddle on their lowest proposed path": 3, "with an estimated top": 23, "dropped, since a fragment of theirs falls apart by itself": 2, "left out for want of a value": 2}, "layers": 7, "left_out": ["Hf(NH2)Br4* + H* → Hf(NH2)Br3* + HBr*", "Hf(NH2)Br2* + H* → Hf(NH2)Br* + HBr*"]}, "how_steps_are_given": "Each functional's list is the reaction energy and the barrier (electronic, in eV), and log10 of the rate constant per second at 200, 300 and 400 °C. All are for the bare face, and count from reactants that lie apart, so crowding changes them. A rate is the constant times each reactant's coverage, and a landing's is for one site at its dose's pressure. The bonds and the prefactor are rev-vdW-DF2's, and the prefactor goes with the electronic barrier at 300 °C. The lists of fastest steps rank only scissions, chosen transfers and desorption, and not additions or most other reverse steps, which may be faster.", "cycle": {"simulation": "rev-vdW-DF2's at 475 °C", "outcome": "self-limited growth, off the film's composition", "its last cycle's balance for each Hf atom, to two figures, without traces but with side reactions, which an endless supply of gas can make huge": "HfBr4(g) + 4300 NH3(g) → 0.33 Hf3N4(s) + 6400 H2(g) + 2100 N2(g) + 4 HBr(g)", "route": "One closed route along that cycle's net flows, for one unit of Hf3N4. Others run beside it, so its net reaction needn't be the balance.", "net": {"reaction": "3 HfBr4(g) + 4 NH3(g) → Hf3N4(s) + 12 HBr(g)", "electronic energy, and free energy at 200, 300 and 400 °C with each gas at 1 bar, in eV": {"rev-vdW-DF2": [7.92, 4.07, 3.55, 3.02], "r²SCAN+rVV10": [8.4, 4.55, 4.02, 3.5], "optB88-vdW": [8.26, 4.41, 3.88, 3.36], "RPBE": [10.63, 6.78, 6.25, 5.72]}, "agreement": "The functionals agree on the sign at 300 °C, where they differ by up to 2.70 eV, or 61% of its mean size."}, "doses": [{"dose": "HfBr4", "sum": "3 HfBr4(g) → 3 HfBr4*", "steps": [{"step": "HfBr4(g) → HfBr4*", "times": "3", "rev-vdW-DF2": [-4.48, 0.0, 3.6, 3.5, 3.5], "r²SCAN+rVV10": [-5.15, 0.0, 3.6, 3.5, 3.5], "optB88-vdW": [-4.65, 0.0, 3.6, 3.5, 3.5], "RPBE": [-2.61, 0.0, 3.6, 3.5, 3.5]}]}, {"dose": "NH3", "sum": "3 HfBr4* + 4 NH3(g) → Hf3N4(s) + 12 HBr(g)", "steps": [{"step": "NH3(g) → NH3*", "times": "4", "rev-vdW-DF2": [-1.07, 0.0, 5.3, 5.2, 5.2], "r²SCAN+rVV10": [-1.17, 0.0, 5.3, 5.2, 5.2], "optB88-vdW": [-1.11, 0.0, 5.3, 5.2, 5.2], "RPBE": [-0.59, 0.0, 5.3, 5.2, 5.2]}, {"step": "NH3* → NH2* + H*", "times": "4", "rev-vdW-DF2": [-0.43, 1.02, 2.7, 4.3, 5.4], "r²SCAN+rVV10": [-0.74, 0.99, 3.0, 4.5, 5.6], "optB88-vdW": [-0.59, 1.06, 2.3, 4.0, 5.2], "RPBE": [-0.46, 1.06, 2.2, 3.9, 5.1], "bonds_at_the_saddle": "N–H 1.46 Å", "log10_prefactor": 13.3}, {"step": "HfBr4* + NH2* → Hf(NH2)Br4*", "times": "3", "rev-vdW-DF2": [-0.09, 0.96, 2.8, 4.6, 5.9], "r²SCAN+rVV10": [-0.07, 1.05, 1.9, 3.8, 5.2], "optB88-vdW": [-0.09, 0.95, 2.9, 4.7, 5.9], "RPBE": [-0.31, 0.8, 4.5, 6.0, 7.1], "bonds_at_the_saddle": "Hf–N 2.96 Å", "log10_prefactor": 13.0}, {"step": "Hf(NH2)Br4* → Hf(NH)Br4* + H*", "times": "3", "rev-vdW-DF2": [-0.2, 1.33, 0.0, 2.2, 3.8], "r²SCAN+rVV10": [-0.45, 1.36, -0.4, 1.9, 3.5], "optB88-vdW": [-0.36, 1.39, -0.7, 1.7, 3.3], "RPBE": [-0.36, 1.41, -0.9, 1.5, 3.2], "bonds_at_the_saddle": "N–H 1.43 Å", "log10_prefactor": 13.9}, {"step": "Hf(NH)Br4* → Hf(NH)Br3* + Br*", "times": "3", "rev-vdW-DF2": [-0.66, 0.39, 8.3, 9.0, 9.5], "r²SCAN+rVV10": [-0.73, 0.43, 7.8, 8.6, 9.2], "optB88-vdW": [-0.67, 0.37, 8.5, 9.2, 9.6], "RPBE": [-0.61, 0.37, 8.5, 9.2, 9.7], "bonds_at_the_saddle": "Hf–Br 4.38 Å", "log10_prefactor": 12.4}, {"step": "Hf(NH)Br3* → HfNBr3* + H*", "times": "3", "rev-vdW-DF2": [0.39, 1.8, -5.0, -1.9, 0.3], "r²SCAN+rVV10": [0.14, 1.81, -5.2, -2.0, 0.2], "optB88-vdW": [0.23, 1.78, -4.8, -1.7, 0.4], "RPBE": [0.24, 1.85, -5.6, -2.4, -0.1], "bonds_at_the_saddle": "N–H 1.55 Å", "log10_prefactor": 13.9}, {"step": "HfNBr3* → HfNBr2* + Br*", "times": "3", "rev-vdW-DF2": [0.3, 0.46, 7.7, 8.5, 9.2], "r²SCAN+rVV10": [0.32, 0.53, 7.0, 8.0, 8.7], "optB88-vdW": [0.29, 0.45, 7.8, 8.7, 9.3], "RPBE": [0.08, 0.41, 8.2, 9.0, 9.6], "bonds_at_the_saddle": "Hf–Br 4.38 Å", "log10_prefactor": 12.6}, {"step": "HfNBr2* → HfNBr* + Br*", "times": "3", "rev-vdW-DF2": [0.44, 0.88, 3.5, 5.1, 6.2], "r²SCAN+rVV10": [0.28, 0.82, 4.1, 5.6, 6.7], "optB88-vdW": [0.34, 0.8, 4.3, 5.8, 6.8], "RPBE": [0.23, 0.88, 3.4, 5.1, 6.2], "bonds_at_the_saddle": "Hf–Br 3.55 Å", "log10_prefactor": 12.8}, {"step": "HfNBr* → HfN* + Br*", "times": "3", "rev-vdW-DF2": [0.37, 0.52, 6.8, 7.8, 8.5], "r²SCAN+rVV10": [0.4, 0.6, 6.0, 7.1, 7.9], "optB88-vdW": [0.34, 0.51, 7.0, 7.9, 8.6], "RPBE": [0.25, 0.52, 6.9, 7.8, 8.5], "bonds_at_the_saddle": "Hf–Br 4.14 Å", "log10_prefactor": 12.4}, {"step": "HfN* → HfN(s), as at a kink, with no saddle by assumption", "times": "3", "reaction_energy_eV": {"rev-vdW-DF2": -3.27, "r²SCAN+rVV10": -3.31, "optB88-vdW": -3.12, "RPBE": -2.89}}, {"step": "NH2* → NH* + H*", "times": "2", "rev-vdW-DF2": [0.66, 1.87, -4.5, -1.3, 0.9], "r²SCAN+rVV10": [0.42, 1.88, -4.6, -1.5, 0.8], "optB88-vdW": [0.47, 1.81, -3.8, -0.8, 1.4], "RPBE": [0.33, 1.72, -2.9, 0.0, 2.0], "bonds_at_the_saddle": "N–H 1.61 Å", "log10_prefactor": 15.1}, {"step": "2 NH* → NH2* + N*", "rev-vdW-DF2": [0.31, 0.72, 5.0, 6.1, 6.9], "r²SCAN+rVV10": [0.36, 0.76, 4.6, 5.8, 6.7], "optB88-vdW": [0.39, 0.82, 3.9, 5.3, 6.2], "RPBE": [0.72, 1.11, 0.9, 2.7, 4.0], "bonds_at_the_saddle": "N–H 1.33 Å, N–H 1.31 Å", "log10_prefactor": 12.5}, {"step": "3 HfN(s) + N* → Hf3N4(s)", "reaction_energy_eV": {"rev-vdW-DF2": -1.29, "r²SCAN+rVV10": -1.35, "optB88-vdW": -1.24, "RPBE": -0.97}}, {"step": "Br* + H* → HBr(g)", "times": "12", "note": "No minimum was found for HBr*, whose pieces stand for it.", "rev-vdW-DF2": [2.94, 2.94, -16.1, -10.7, -6.9], "r²SCAN+rVV10": [3.49, 3.49, -22.0, -15.6, -11.1], "optB88-vdW": [3.17, 3.17, -18.5, -12.7, -8.7], "RPBE": [2.7, 2.7, -13.5, -8.6, -5.1], "log10_prefactor": 15.1}]}]}, "competing_reactions": {"fastest_steps_of_each_reactant_and_ligand": {"HfBr4*": [{"step": "HfBr4* → HfBr3* + Br*", "rev-vdW-DF2": [0.69, 0.99, 2.4, 4.3, 5.6], "r²SCAN+rVV10": [0.51, 0.91, 3.2, 4.9, 6.1], "optB88-vdW": [0.62, 0.94, 3.0, 4.7, 5.9], "RPBE": [0.38, 0.91, 3.2, 4.9, 6.1], "bonds_at_the_saddle": "Hf–Br 3.88 Å", "log10_prefactor": 12.9}, {"step": "HfBr4* + H* → HfBr3* + Br* + H*", "note": "No minimum was found for HBr*, whose pieces stand for it.", "rev-vdW-DF2": [0.69, 3.23, -20.3, -14.3, -10.1], "r²SCAN+rVV10": [0.51, 3.64, -24.6, -17.9, -13.2], "optB88-vdW": [0.62, 3.33, -21.3, -15.1, -10.8], "RPBE": [0.38, 3.28, -20.8, -14.7, -10.5], "bonds_at_the_saddle": "Hf–Br 3.67 Å, Br–H 1.59 Å", "log10_prefactor": 14.1}, {"step": "HfBr4* → HfBr4(g)", "rev-vdW-DF2": [4.48, 4.48, -28.8, -20.6, -14.9], "r²SCAN+rVV10": [5.15, 5.15, -35.9, -26.5, -19.9], "optB88-vdW": [4.65, 4.65, -30.5, -22.1, -16.2], "RPBE": [2.61, 2.61, -8.8, -4.2, -0.9], "log10_prefactor": 18.8}], "NH3*": [{"step": "NH3* + NH* → 2 NH2*", "rev-vdW-DF2": [-1.08, 0.0, 13.0, 13.1, 13.1], "r²SCAN+rVV10": [-1.15, 0.0, 13.0, 13.1, 13.1], "optB88-vdW": [-1.06, 0.0, 13.0, 13.1, 13.1], "RPBE": [-0.8, 0.0, 13.0, 13.1, 13.1], "bonds_at_the_saddle": "N–H 1.41 Å, N–H 1.25 Å", "log10_prefactor": 13.1}, {"step": "NH3* + N* → NH2* + NH*", "rev-vdW-DF2": [-1.4, 0.0, 13.0, 13.1, 13.1], "r²SCAN+rVV10": [-1.51, 0.0, 13.0, 13.1, 13.1], "optB88-vdW": [-1.45, 0.0, 13.0, 13.1, 13.1], "RPBE": [-1.52, 0.0, 13.0, 13.1, 13.1], "bonds_at_the_saddle": "N–H 1.44 Å, N–H 1.26 Å", "log10_prefactor": 13.1}, {"step": "NH3* → NH3(g)", "rev-vdW-DF2": [1.07, 1.07, 4.5, 6.3, 7.5], "r²SCAN+rVV10": [1.17, 1.17, 3.4, 5.4, 6.7], "optB88-vdW": [1.11, 1.11, 4.1, 5.9, 7.2], "RPBE": [0.59, 0.59, 9.6, 10.5, 11.1], "log10_prefactor": 15.7}, {"step": "NH3* → NH2* + H*", "values": "as above"}]}, "the_precursor_alone": {"about": "One dose and purge of the precursor on the clean face at 400 °C, in rev-vdW-DF2's simulation.", "gases_given_off_less_taken_up_per_nm2": {"HfBr4(g)": -2.2}, "left_on_each_nm2": {"HfBr4*": 2.2}, "one_of_its_routes": "HfBr4(g) → HfBr4*", "steps": [{"step": "HfBr4(g) → HfBr4*", "values": "as above"}]}, "by_thermodynamics": {"about": "Each reactant's most favourable overall reaction by itself or with the film, whatever its rate, among the calculated solids and this network's gases, by rev-vdW-DF2's free energy at 300 °C.", "HfBr4": "none", "NH3": {"reaction": "3 HfN(s) + NH3(g) → Hf3N4(s) + 3/2 H2(g)", "electronic energy, and free energy at 200, 300 and 400 °C with each gas at 1 bar, in eV": {"rev-vdW-DF2": [-0.07, -0.45, -0.47, -0.5], "r²SCAN+rVV10": [-0.35, -0.73, -0.75, -0.77], "optB88-vdW": [-0.27, -0.65, -0.67, -0.69], "RPBE": [0.44, 0.06, 0.04, 0.02]}, "agreement": "The functionals disagree on the sign at 300 °C, where they differ by up to 0.79 eV, or 164% of its mean size."}}, "decomposition_in_the_gas": {"method": "Single points in Gaussian bases in our DFT code, on PBE0-D3(BJ) structures, for the single steps that a search with the learned potential OrbMol-v2 found likeliest. Saddles have transition-state theory's rates, and bonds that break without one a ceiling, from rejoining at every collision. The rates are for 10 Pa of the vapour in 100 Pa of N2, and are forward ones alone, so less is lost where the products rejoin. Surfaces, chains and routes of several steps aren't counted, and can be far faster. Against 5 measured rates of silanes' and aluminium alkyls' eliminations at high pressure, the rates were off by a mean factor of 18.1 in ωB97M-V, 19.8 in PBE0-D3(BJ) and 86.0 in r²SCAN-D4. As free-energy barriers, in ωB97M-V, 8 differences between them of over 0.2 eV (0.68 on average) were 29% off, and 100% had the right sign. So ωB97M-V missed our pass mark (tenfold, with differences under 50% off and 85% right in sign). No transition metal's rate was checked, nor the slowing at low pressure. These rates aren't in the simulation.", "HfBr4": {"fastest_at_400_°C": "HfBr4 → HfBr3 + Br", "log10 of a ceiling on the calculated channels' forward rate per second at 200, 300 and 400 °C": {"ωB97M-V": [-29.3, -21.4, -16.1], "PBE0-D3(BJ)": [-30.2, -22.1, -16.7], "r²SCAN-D4": [-30.7, -22.6, -17.0], "ωB97M(2)": [-30.9, -22.7, -17.1], "CCSD(T)": [-30.8, -22.6, -17.1]}}, "NH3": {"fastest_at_400_°C": "NH3 → NH2 + H", "log10 of a ceiling on the calculated channels' forward rate per second at 200, 300 and 400 °C": {"ωB97M-V": [-38.2, -29.6, -23.6], "PBE0-D3(BJ)": [-36.8, -28.6, -22.7], "r²SCAN-D4": [-36.3, -28.1, -22.3], "ωB97M(2)": [-38.4, -29.8, -23.8], "CCSD(T)": [-37.9, -29.4, -23.5]}}}}, "simulated_growth": {"about": "Simulated every 25 °C. Growth is the metal's atoms a nm² in the last cycle, and counts from 0.15. It's unlimited, as in chemical vapour deposition, if it's over 30 or if a dose of the precursor by itself still deposits over a quarter as much after 200 to 1,900 s of it, on the shared steps, which lack any traps or routes that this cycle's add. That deposit may then still be changing, by tenfold or more. What one reactant deposits otherwise is named at about that share, and etching is a net loss of the metal. Such rates assume an endless supply of gas. Self-limited growth needn't be saturated, since the cycle may clear the residues that stop a reactant by itself. A window is where growth is self-limited, the metal's share of the deposit is within 9 at.% of the film's, the precursor doesn't go on depositing with its residues, and no foreign solid is named. One is named only if it's favoured at the end of every dose (in unlimited growth, of the precursor's), among the elements and the incomplete set of compounds, nearly all binary, that were calculated. The face also has to hold over one atom a nm² of each of its foreign elements, even if only in whole ligands, so a solid may be favoured within a window too. Of several, the one that gains most for each of its atoms is named, though another may be more stable. Here a deposit with over 7 N for 6 Hf is off the film's composition too, since Hf3N4 would otherwise count as HfN. All four functionals put every checked deposition from a halide, a carbonyl or RuO4 too far uphill, by about half of its enthalpy's mean size, so a lack of growth, or etching, may be false even where they agree.", "doubt": "On a nitride the model has only some of the states through which a real cycle may run, and the metal has to lose its halogens and organic ligands before it joins the film. That can decide the outcome, so a lack of growth may be false. In rev-vdW-DF2 a deposit of another composition grows at 475 and 625 to 650 °C, which doesn't count as the film. At 475 °C the solids gain 1.3 N for each Hf. Near or below the simulated amounts of NH2*, DFT's layers rebuild the face or react, so their saturation is unsure, and a real face may go on reacting.", "rev-vdW-DF2": {"outcomes": {"50 to 450 °C": "no growth of HfN", "475 °C": "self-limited growth, off the film's composition", "500 to 600 °C": "no growth of HfN", "625 to 650 °C": "self-limited growth, off the film's composition"}, "°C": [100, 150, 200, 250, 300, 350, 400], "Hf in a cycle": [0, 0, 0, 0, 0, 0, 0], "N in a cycle": [0, 0, 0, 0, 0, 0, 0.0063], "Hf from the precursor alone": [0, 0, 0, 0, 0, 0, 0], "at_400_°C_where_the_cycles_give_no_growth": {"left_on_each_nm2": {"HfNBr3*": 1.6, "Br*": 1.6, "Hf(NH)Br4*": 0.19}, "most_limiting_step": "None was confirmed. Making HfNBr* → HfN* + Br* ten times faster both ways raises the growth a few cycles later from 0.0047 to 0.048, the most of 21 tried that pile up no residue, but that gain fades. Over the last 20 of 200 more cycles the mean growth is 0.0074 with that haste, and 0.0042 without. No other step was followed so long."}}, "r²SCAN+rVV10": {"outcomes": {"50 to 550 °C": "no growth of HfN", "575 to 625 °C": "self-limited growth, off the film's composition", "650 °C": "no growth of HfN"}, "°C": [100, 150, 200, 250, 300, 350, 400], "Hf in a cycle": [0, 0, 0, 0, 0, 0, 0], "N in a cycle": [0, 0, 0, 0, 0, 0, 0], "Hf from the precursor alone": [0, 0, 0, 0, 0, 0, 0], "at_400_°C_where_the_cycles_give_no_growth": {"left_on_each_nm2": {"NH*": 1.5, "Hf(NH)Br4*": 1.2, "HfNBr3*": 0.98, "NH2*": 0.12}, "most_limiting_step": "HfNBr* → HfN* + Br*, in the dose and purge of NH3. Its barrier on the bare face is 0.60 eV. Made ten times faster both ways, it raises the growth a few cycles later from 0.00034 to 0.0022, the most of 26 tried that pile up no residue. Over the last 20 of 200 more cycles the mean growth is 0.0017 with that haste, and 0.0009 without."}}, "optB88-vdW": {"outcomes": {"50 to 475 °C": "no growth of HfN", "500 °C": "self-limited growth, off the film's composition", "525 to 625 °C": "no growth of HfN", "650 °C": "self-limited growth, off the film's composition"}, "°C": [100, 150, 200, 250, 300, 350, 400], "Hf in a cycle": [0, 0, 0, 0, 0, 0, 0.0059], "N in a cycle": [0, 0, 0, 0, 0, 0, 0.0079], "Hf from the precursor alone": [0, 0, 0, 0, 0, 0, 0], "at_400_°C_where_the_cycles_give_no_growth": {"left_on_each_nm2": {"Br*": 1.8, "HfNBr3*": 1.4, "Hf(NH)Br4*": 0.34, "NH*": 0.092}, "most_limiting_step": "HfNBr* → HfN* + Br*, in the dose and purge of NH3. Its barrier on the bare face is 0.51 eV. Made ten times faster both ways, it raises the growth a few cycles later from 0.0059 to 0.035, the most of 22 tried that pile up no residue. Over the last 20 of 200 more cycles the mean growth is 0.0098 with that haste, and 0.0057 without."}}, "RPBE": {"outcomes": {"50 to 475 °C": "no growth of HfN", "500 to 650 °C": "self-limited growth, off the film's composition"}, "°C": [100, 150, 200, 250, 300, 350, 400], "Hf in a cycle": [0, 0, 0, 0, 0.013, 0.015, 0.025], "N in a cycle": [0, 0.015, 0, 0, 0.017, 0.02, 0.034], "Hf from the precursor alone": [0, 0, 0, 0, 0, 0, 0], "at_400_°C_where_the_cycles_give_no_growth": {"left_on_each_nm2": {"Br*": 4.8, "NH*": 0.51}, "most_limiting_step": "Br* + H* → HBr(g), in the dose and purge of NH3. Its barrier on the bare face is 2.70 eV. Made ten times faster both ways, it raises the growth a few cycles later from 0.025 to 0.1, the most of 18 tried that pile up no residue. Over the last 20 of 200 more cycles the mean growth is 0.1 with that haste, and 0.025 without."}}, "rev-vdW-DF2, if every adsorbate crowds every other": {"50 to 450 °C": "no growth of HfN", "475 to 650 °C": "self-limited growth, off the film's composition"}, "rev-vdW-DF2, if a metal atom can join or leave the film with one halogen, as at a kink": {"50 to 425 °C": "no growth of HfN", "450 to 475 °C": "self-limited growth, off the film's composition", "500 to 600 °C": "no growth of HfN", "625 to 650 °C": "self-limited growth, off the film's composition"}}, "one_simulated_cycle": {"about": "Cycle 17 of rev-vdW-DF2's simulation at 475 °C, on each nm². Only the largest amounts are given.", "doses": [{"dose": "HfBr4", "gases_given_off_less_taken_up": {"HfBr4(g)": -0.23}, "left_after_its_purge": {"Br*": 4.3, "HfNBr3*": 0.4, "HfBr4*": 0.23}, "change_in_solids": {"HfN(s)": 0.073}}, {"dose": "NH3", "gases_given_off_less_taken_up": {"H2(g)": 1500, "NH3(g)": -1000, "N2(g)": 500, "HBr(g)": 0.93}, "left_after_its_purge": {"Br*": 4.1, "HfNBr3*": 0.47}, "change_in_solids": {"Hf3N4(s)": 0.077, "HfN(s)": -0.069}}]}, "simulated_window_up_to_400_°C": {"rev-vdW-DF2": "none", "r²SCAN+rVV10": "none", "optB88-vdW": "none", "RPBE": "none", "agreement": "No functional has one.", "rev-vdW-DF2, if every adsorbate crowds every other": "none", "rev-vdW-DF2, if the steps whose tops weren't found have no barrier": "none", "rev-vdW-DF2, if a metal atom can join or leave the film with one halogen, as at a kink": "none"}}